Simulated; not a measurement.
{"formula": "Bi3AsTe6", "space_group": "R3m", "property": "point defect", "of": {"defect": "Bi vacancy", "site": ["Bi", "3a", 0, 0, 0.506]}, "method": {"name": "r²SCAN+rVV10 supercell at one k-point, searched from several starting structures in PBEsol, corrected for its size, and set against HSE06's band edges", "program": "VASP 6.6.1, with our DFT code for the band edges and the permittivity, and pydefect 0.10.1 for the correction", "known_error": "This sort of defect wasn't checked systematically, but donors' levels deeper than 0.1 eV were 0.4 eV from measured ones on average, and anion vacancies' 0.6 eV; formation energies were 0.5 eV off for Schottky and Frenkel pairs, nearly all in halides, and a like calculation of neutral oxygen vacancies was 0.8 eV off."}, "notes": ["At the higher charges, the vacancy's holes can bond the anions around it in many ways. So further starting structures brought those anions together, or moved one towards the empty site. The most promising new structures, if any, were also relaxed in r²SCAN+rVV10, and count where it finds them clearly lower. A still lower one isn't ruled out.", "The remaining notes are on the crystal's structure and ground state.", "Without spin–orbit coupling, the gap in r²SCAN+rVV10 of a compound of Pb, Bi or Po can be far wider than the real one, as it is in PbTe and Bi₂Te₃.", "With spin–orbit coupling a gap in r²SCAN+rVV10 is usually too narrow, so it needn't be nearer the real one than the gap without."], "caution": "Some of these results are doubtful; see the notes after them.", "values": {"host_band_gap_eV": 0.65, "stable_charges": [1, -3], "transition_levels": [{"charges": "+1/-3", "above_valence_band_eV": 0.12, "below_conduction_band_eV": 0.53}], "formation_energy_with_fermi_level_at_valence_band_top_eV": {"+1": 0.91, "-3": 1.39}, "formation_energy_with_fermi_level_in_mid_gap_eV": 0.42, "growth_for_these_energies": {"favours_the_defect": "most", "chemical_potentials_from_elements_at_0_K_eV": {"Bi": -0.67}, "in_equilibrium_with": ["the phases into which the crystal would decompose, in its place", "elemental Te", "solid Bi₂Te₃ from the Materials Project"]}, "opposite_growth": {"chemical_potentials_from_elements_at_0_K_eV": {"Bi": -0.65}, "in_equilibrium_with": ["the phases into which the crystal would decompose, in its place", "elemental As", "solid As₂Te₃ from the Materials Project", "solid Bi₂Te₃ from the Materials Project"], "adds_to_formation_energy_eV": 0.02}}, "structure": {"cell": {"a": 4.304, "c": 62.139}, "sites": [["Bi", "3a", 0, 0, 0], ["Bi", "3a", 0, 0, 0.1056], ["Bi", "3a", 0, 0, 0.506], ["As", "3a", 0, 0, 0.6049], ["Te", "3a", 0, 0, 0.2009], ["Te", "3a", 0, 0, 0.2998], ["Te", "3a", 0, 0, 0.4107], ["Te", "3a", 0, 0, 0.6952], ["Te", "3a", 0, 0, 0.8058], ["Te", "3a", 0, 0, 0.9148]], "relaxed_in": "r²SCAN+rVV10", "starting_structure": "a calculated one, made by putting other elements into a structure from the Materials Project or the Crystallography Open Database and relaxing it with the learned potential PET-OMat"}, "ground_state": {"method": "r²SCAN+rVV10", "program": "our DFT code", "energy_above_hull_meV_per_atom": 21, "magnetic_order": "none"}, "notes_on_the_results": {"notes": ["Charges from +1 to −3 were calculated, in a supercell of 70 atoms whose images lie 11.4 Å apart. There, at one mean-value k-point, away from Γ, VASP relaxed 29 defect structures with PBEsol, and then, with r²SCAN+rVV10, the best at each charge that the defect held. A relaxation stops, often at its first step in the second functional, once it is predicted to gain under 4 meV more in the first or 8 meV in the second, and that gain is counted. One that runs out of steps may have up to 50 meV left. The size correction (after Kumagai and Oba) uses a static permittivity taken as 24 to over 200 by axis. In our DFT code's perturbation theory with r²SCAN a polar vibration is too near zero in frequency to fix the permittivity, and that vibration is taken as real and very soft. That functional gives this crystal a direct gap of only 0.48 eV, so the permittivity is a rough one, from a coarse k-mesh that avoids the points of high symmetry. Of three sites it is on the one that is lowest at a charge of −3, by 0.11 and 0.14 eV in PBEsol. Its other charges were started only there, and on another site its levels may differ.", "Aligned by the mean electrostatic potential, HSE06's valence-band top lies 0.14 eV below r²SCAN+rVV10's, and its conduction-band bottom 0.05 eV above r²SCAN+rVV10's, whose gap is 0.45 eV with the supercell's settings. Spin–orbit coupling is left out, and may narrow that gap by up to about 1 eV. Unless it is said below, a deep level stays put while those edges move, so its depth changes by that edge's shift.", "The level (+1/−3) takes more than one electron at once (negative U), and there the charge 0 lies 0.34 eV higher by a hydrogen-like estimate, −1 lies 0.23 eV higher by a hydrogen-like estimate and −2 lies 0.11 eV higher by a hydrogen-like estimate.", "At a charge of −3, its 6 nearest Te (at first 3.04 to 3.24 Å away) move about 0.1 Å inwards. At a charge of +1, one Te atom nearby moves 2.7 Å, into the empty site, and then has 4 Te at 2.91 to 3.26 Å.", "At a charge of −1 it or the atoms near it can rearrange, but the best such structure that was found misses being stable by 0.60 eV where it comes nearest: its 6 nearest Te (at first 3.04 to 3.24 Å away) move by up to 0.1 Å outwards and 0.8 Å inwards, and two Te have formed a bond of 2.82 Å.", "These energies put the crystal 21 meV per atom above its competing phases of other formulas, which is within the functional's error, so it is taken as level with them, which narrows the chemical potentials' range or fixes them.", "With the Fermi level less than 0.18 eV below the conduction-band bottom its energy is below zero, so it would form until it had pushed the Fermi level back.", "At a charge of +1 it has in effect become Te on Bi's site beside a vacancy of Te. No barrier to that change was calculated, so a plain vacancy may persist, with other levels. Only the nearest neighbours are listed, so longer bonds may be left out."]}, "run_times": {"this_property": ["Our DFT code, r²SCAN single point, 2 runs (10 atoms): 11 s (49 k-points) and 21 s (169 k-points) on 4 vCPUs (AMD EPYC).", "Our DFT code, r²SCAN single point with band energies, 3 runs (10 atoms): from 10 s (64 k-points, bands at 4 k-points) to 36 s (100 k-points, bands at 48 k-points) on 4 vCPUs, summing to 61 s.", "Our DFT code, HSE06 single point with band energies (10 atoms, 49 k-points, bands at 3 k-points): 2.0 min on 16 vCPUs (AMD EPYC).", "Our DFT code, r²SCAN DFPT permittivity and Born charges with their ground state (10 atoms, 25 k-points): 97 s on 16 vCPUs (AMD EPYC).", "Our DFT code, r²SCAN DFPT Γ-point phonons with their ground state (10 atoms, 25 k-points): 98 s on one H100 GPU.", "pydefect, finite-size charge corrections, 34 runs: 2 to 4 s each on 4 vCPUs, summing to 1.9 min.", "Its runs, timed or not, include those on the perfect crystal, and any on an element, but not those behind its hull of competing phases."]}}